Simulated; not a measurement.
{"formula": "Pd4As", "space_group": "P-42_1c", "property": "orbital make-up of the electronic states", "method": {"name": "r²SCAN, with Löwdin's projections of the states", "program": "our DFT code", "known_error": "In our tests on 61 crystals, our DFT code and VASP agreed within 0.05 eV on a centre and 1 point on a share nine times in ten, but another choice of orbitals often changes a share by 10 to 60% of itself, and typically moves a centre by 0.1 eV, or by 0.3 for an early metal's d and 0.7 for a metal's p."}, "notes": ["Our DFT code projects the states on free atoms' orbitals, made orthogonal by Löwdin's method, and our own script averages over energy, so counts and shares are approximate.", "A shell's centre is the mean energy of the middle 80% of its filled states, over all its element's atoms, and its marks are the means around their 10% and 90% points. Its count includes its share of the bonds, so a formally empty shell has one too.", "Energies are from the Fermi level, and states are counted down to −12 eV, or −17 for As 4s and As 4p. A shell may have gaps between its marks, so its centre is a mean and needn't be a level. Weight in a distant band can pull a mark far out, and the centre too.", "Densities of states are of both spins, and are converged to about 5%, except beside narrow peaks and in dips. Those at the Fermi level are averaged over about 0.1 eV, so beside a steep edge they take in its tail.", "The rest of the states lies in shells that aren't named, such as most elements' outer s, or in no orbital, as between the atoms. Most metals' empty p shells aren't projected on, so their neighbours' counts and shares take in part of that weight."], "caution": "The crystal's structure or ground state is in some doubt; see the notes after the results.", "values": {"filled_shells": {"Pd 4d": {"electrons_per_atom": 9.3, "centre_eV": -2.62, "lower_mark_eV": -4.7, "upper_mark_eV": -0.9}, "As 4s": {"electrons_per_atom": 1.6, "centre_eV": -12.21, "lower_mark_eV": -12.9, "upper_mark_eV": -5.0}, "As 4p": {"electrons_per_atom": 3.3, "centre_eV": -5.0, "lower_mark_eV": -6.5, "upper_mark_eV": -1.1}}, "states_at_the_fermi_level_per_eV_per_atom": 0.51, "mean_states_per_eV_per_atom_in_ranges_from_the_fermi_level": {"−1.5 to 0 eV": 1.39, "−0.3 to 0 eV": 0.58, "0 to 0.3 eV": 0.47, "0 to 1.5 eV": 0.35}, "shares_at_the_fermi_level_percent": {"Pd 4d": 63, "As 4p": 20, "As 4s": 3, "the rest": 14}, "states_at_the_fermi_level_per_eV_per_atom_of_its_element": {"Pd 4d": 0.4, "As 4s": 0.078, "As 4p": 0.51}}, "structure": {"cell": {"a": 5.209, "c": 5.706}, "sites": [["Pd", "8e", 0.1245, 0.2668, 0.3458], ["As", "2a", 0, 0, 0]], "relaxed_in": "r²SCAN", "starting_structure": "a calculated one from the Alexandria database"}, "ground_state": {"method": "r²SCAN", "program": "our DFT code", "energy_above_hull_meV_per_atom": 11, "magnetic_order": "none"}, "notes_on_the_results": {"notes": ["Within 1.5 eV of the Fermi level the density of states, per eV and atom and averaged over about 0.1 eV, is highest (2.26) at −1.10 eV. Within 1.5 eV of the Fermi level it is lowest (0.22) at +0.70 eV.", "The remaining notes are on the crystal's structure and ground state.", "Learned potentials relaxed some other structures of this formula and put them higher, and DFT didn't calculate them, so one may still be lower."]}, "run_times": {"this_property": ["Our DFT code, r²SCAN single point with density of states (10 atoms, 294 k-points, 2,028-point k-mesh for the density of states): 33 s on 16 vCPUs (AMD EPYC)."]}}